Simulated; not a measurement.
{"formula": "BaCa3Pd", "space_group": "Pm-3m", "property": "magnetic moments under pressure", "method": {"name": "r²SCAN, from cells of slightly less and more volume with the shape and atoms relaxed, at 0 K", "program": "dft", "known_error": "In our tests of r²SCAN on three strongly magnetic metals, the net moment's fall with pressure was within 12% of the measured one in two of them, but three times too small in YFe₂, and in 29 crystals whose d ln m/d ln V was 1 or more, another meta-GGA found no magnetic order in half, and typically differed by a factor of two in the rest."}, "notes": ["The remaining notes are on the crystal's structure and ground state.", "r²SCAN can give a metal moments that are too large, or that the real one lacks, and can choose the wrong order."], "values": {"log_moment_slope_with_log_volume": -0.08, "hydrostatic_bulk_modulus_GPa": 24.0}, "structure": {"cell": {"a": 5.804}, "sites": [["Ba", "1a", 0, 0, 0], ["Ca", "3c", 0, 0.5, 0.5], ["Pd", "1b", 0.5, 0.5, 0.5]], "relaxed_in": "r²SCAN", "starting_structure": "a calculated one from the Alexandria database"}, "ground_state": {"method": "r²SCAN", "program": "dft", "energy_above_hull_meV_per_atom": 21, "magnetic_order": "ferromagnetic"}, "notes_on_the_results": {"notes": ["With 2% less and more volume (steps of 0.02 in ln V), and the shape and atoms relaxed, in the same magnetic order, the pressure changes by +0.50 and −0.46 GPa, which is a bulk modulus of 24.0 GPa.", "The integral of the spin density's size, which is 0.32 μB per atom, changes by +0.06% when squeezed and by −0.26% when stretched, so d ln m/d ln V is −0.08. The net moment changes by +0.007 and −0.008 μB per formula unit."]}, "run_times": {"this_property": ["r²SCAN relaxation in a fixed cell, 3 runs (5 atoms, 500 k-points, spin-polarised, 1 step): 8 to 17 s each on 16 vCPUs, summing to 33 s."]}}